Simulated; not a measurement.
{"formula": "RuPSe", "space_group": "P2_1/c", "property": "doping limits", "method": {"name": "r²SCAN supercells of the charged native defects, at one k-point, corrected for their size, and set against HSE06's band edges", "program": "VASP 6.6.1, with our DFT code for the band edges and the permittivity, and pydefect 0.10.1 for the correction", "known_error": "Where two crystals' limits differed by 0.75 eV or more, the one with the lower value had reached the higher measured carrier density in 26 of 26 p-type pairs, mostly against three oxides, and 36 of 47 n-type ones, and in wide gaps the limits can be too hopeful by 0.7 eV or more."}, "notes": ["A limit is the Fermi level at which the first of these native defects costs nothing, and says nothing of whether a dopant dissolves or is shallow."], "caution": "Some of these results are doubtful; see the notes after them.", "values": {"host_band_gap_eV": 0.82, "p_type_limit_above_valence_band_eV": 0.39, "n_type_limit_below_conduction_band_eV": 0.13, "growth_for_these_limits": "the best for each doping"}, "structure": {"cell": {"a": 5.937, "b": 5.948, "c": 6.016, "beta": 112.01}, "sites": [["Ru", "4e", 0.2355, 0.0098, 0.2102], ["P", "4e", 0.3553, 0.1282, 0.6203], ["Se", "4e", 0.1657, 0.6234, 0.308]], "relaxed_in": "r²SCAN", "starting_structure": "a calculated one from the Materials Project"}, "ground_state": {"method": "r²SCAN", "program": "our DFT code", "energy_above_hull_meV_per_atom": 157, "magnetic_order": "none"}, "notes_on_the_results": {"notes": ["The limits are from vacancies of Ru, P and Se; the vacancy of a whole PSe group; interstitial Ru, P and Se; the antisites Ru on P, Ru on Se, P on Ru, P on Se, Se on Ru and Se on P. Net charges are in brackets, with any spin. The elements' usual charges are no guide here, so each is taken with its electrons paired at growing charges of both signs, up to one that is too great for it, and beyond 4 only as far as its ions' full charges lead. Unpaired electrons are tried where one of those states has a level for them. A listed state needn't be the defect's stable one anywhere in the gap, and at a high charge may include carriers that the host traps beside it. A defect that rebuilds its bonds in a way that wasn't calculated may cost less, which would make a limit too hopeful. No group was calculated as an interstitial. The supercell has 72 atoms, and its images lie 11.2 Å apart. There, at one mean-value k-point, away from Γ, VASP relaxed 191 defect structures with PBEsol, and then, with r²SCAN, each defect's best at each charge that it held. A relaxation stops, often at its first step in the second functional, once it is predicted to gain under 4 meV more in the first or 8 meV in the second, and that gain is counted. One that runs out of steps may have up to 50 meV left. The size correction (after Kumagai and Oba) uses a static permittivity of 26 to 27 by axis.", "Aligned by the mean electrostatic potential, HSE06's valence-band top lies 0.39 eV below r²SCAN's, and its conduction-band bottom 0.09 eV above r²SCAN's, whose gap is 0.34 eV with the supercell's settings. The chemical potentials are bounded by the crystal's competing phases, calculated in our DFT code with r²SCAN at 0 K. Any lower form of its own formula is ignored. These energies put the crystal 69 meV per atom above its competing phases of other formulas, so it is taken as level with them, which narrows the chemical potentials' range or fixes them. No growth is in equilibrium with so unstable a crystal. Its own atoms' chemical potentials are on average 0.07 eV higher than those that are used, and one element's may be many times that, which could shift a limit either way.", "p-type limit: 0.39 eV, counted from the valence-band top into the gap. With the Fermi level there, Se on P (+) costs nothing. This is with chemical potentials, counted from the elements at 0 K, of −1.37 eV for Ru, −0.35 eV for P and −0.10 eV for Se, in equilibrium with solid RuP₂ from the Materials Project, solid RuSe₂ from the Materials Project and solid RuP₃ from the Materials Project.", "In that growth, with the Fermi level at the valence-band top, the formation energies, in the order in which the donors would pin it, are −0.39 eV for Se on P (+), 0.24 eV for P on Se (3+), 0.34 eV for P on Ru (3+), 0.34 eV for P on Se (+), 1.82 eV for Se on Ru (4+), 1.38 eV for Se on Ru (3+, spin 1/2), 3.09 eV for interstitial P (5+), 1.26 eV for Se on Ru (2+), 3.00 eV for the Ru vacancy (4+), 3.11 eV for interstitial P (4+, spin 1/2), 3.18 eV for the Se vacancy (4+), 2.78 eV for the Ru vacancy (3+, spin 1/2), 3.79 eV for interstitial Ru (4+), 0.99 eV for P on Ru (+), 5.03 eV for interstitial Se (5+, spin 1/2), 3.11 eV for interstitial P (3+), 4.28 eV for interstitial Se (4+), 3.26 eV for the P vacancy (3+), 3.49 eV for interstitial Ru (3+, spin 1/2), 2.51 eV for the Se vacancy (2+), 2.64 eV for the Ru vacancy (2+), 4.37 eV for interstitial Se (3+, spin 1/2), 2.92 eV for the P vacancy (2+, spin 1/2), 4.43 eV for Ru on P (3+), 5.96 eV for Ru on Se (4+), 1.58 eV for Se on Ru (+, spin 1/2), 3.43 eV for interstitial Ru (2+), 3.50 eV for interstitial P (2+, spin 1/2), 5.77 eV for Ru on Se (3+, spin 1/2), 5.78 eV for the PSe vacancy (3+), 2.11 eV for the Ru vacancy (+, spin 1/2), 4.46 eV for Ru on P (2+, spin 1/2), 4.56 eV for interstitial Se (2+), 4.80 eV for Ru on Se (2+), 5.01 eV for the PSe vacancy (2+, spin 1/2), 3.14 eV for the P vacancy (+), 3.87 eV for interstitial Ru (+, spin 1/2), 3.87 eV for interstitial P (+), 3.96 eV for Ru on P (+, spin 1), 4.68 eV for the PSe vacancy (+) and 4.85 eV for Ru on Se (+, spin 1/2). Where a defect costs more at a greater charge, by these energies it never takes that charge with the Fermi level in the gap. Se on P (+) has 3 Ru at 2.45 Å and 1 Se at 2.49 Å, where P had 3 Ru at 2.40 Å and 1 Se at 2.40 Å.", "n-type limit: 0.13 eV, counted from the conduction-band bottom into the gap. With the Fermi level there, P on Se (−) costs nothing. By HSE06's edges that is too near the edge to tell whether n-type doping is hindered. This is in the same growth.", "In that growth, with the Fermi level at the conduction-band bottom, the formation energies, in the order in which the acceptors would pin it, are −0.13 eV for P on Se (−), 3.15 eV for the Ru vacancy (4−), 3.34 eV for Se on Ru (4−), 2.71 eV for the Ru vacancy (3−, spin 1/2), 2.81 eV for the P vacancy (3−), 2.21 eV for the Ru vacancy (2−), 2.36 eV for the P vacancy (2−, spin 1/2), 2.57 eV for Se on Ru (2−), 5.34 eV for Ru on Se (4−), 6.28 eV for interstitial Ru (4−), 3.29 eV for the Se vacancy (2−), 4.98 eV for Ru on P (3−), 5.04 eV for Ru on Se (3−, spin 1/2), 5.10 eV for the PSe vacancy (3−, spin 2), 5.62 eV for interstitial Ru (3−, spin 1/2), 1.91 eV for P on Ru (−), 2.22 eV for the P vacancy (−), 4.50 eV for Ru on P (2−, spin 1/2), 2.28 eV for the Ru vacancy (−, spin 1/2), 4.68 eV for interstitial Ru (2−), 4.73 eV for Ru on Se (2−), 2.41 eV for Se on Ru (−, spin 1/2), 4.85 eV for the PSe vacancy (2−, spin 3/2), 6.20 eV for interstitial Se (2−), 3.32 eV for the Se vacancy (−, spin 1/2), 4.18 eV for Ru on P (−), 4.29 eV for interstitial P (−), 4.49 eV for interstitial Ru (−, spin 1/2), 4.61 eV for Ru on Se (−, spin 1/2), 4.76 eV for the PSe vacancy (−) and 6.08 eV for interstitial Se (−, spin 1/2). Where a defect costs more at a greater charge, by these energies it never takes that charge with the Fermi level in the gap. P on Se (−) has 1 P at 2.28 Å and 3 Ru at 2.38 Å, where Se had 1 P at 2.40 Å and 3 Ru at 2.44 Å.", "The Se vacancy (3+), the Se vacancy (+), P on Ru (2+), P on Se (5+), P on Se (2+), P on Se (4+), Se on P (3+) and Se on P (2+) are left out, since each doesn't hold that charge here, and takes electrons from the valence band or from distant atoms. The P vacancy (5−), the P vacancy (4−), the Se vacancy (4−), the Se vacancy (3−), the PSe vacancy (4−), interstitial P (3−), interstitial P (2−), interstitial Se (4−), interstitial Se (3−), P on Ru (3−), P on Ru (2−), P on Se (3−), P on Se (2−), Se on Ru (3−) and Se on P (−) are left out, since each doesn't hold that charge here, and gives electrons to the conduction band or to distant atoms. Whether a defect holds a charge was tested only in PBEsol or r²SCAN, so a state that is left out might be held with the Fermi level between r²SCAN's band edge and HSE06's. The p-type limit lies beyond r²SCAN's own band edge, so such a state could pin the Fermi level sooner. A hole or an electron in a wide orbital that is made of a band's own states is taken to move with that band's edge from r²SCAN to HSE06. The formation energies above include that change, which is 0.78 eV for the Ru vacancy (2+), 0.78 eV for the Ru vacancy (4+), 0.78 eV for the Ru vacancy (3+, spin 1/2), 0.78 eV for the P vacancy (+), 0.78 eV for the P vacancy (3+), 0.39 eV for the P vacancy (2+, spin 1/2), 0.78 eV for the Se vacancy (4+), 1.57 eV for the PSe vacancy (3+), 0.78 eV for the PSe vacancy (2+, spin 1/2), 0.39 eV for interstitial Se (5+, spin 1/2), 0.39 eV for Ru on P (2+, spin 1/2), 0.78 eV for Ru on Se (4+), 0.78 eV for Ru on Se (3+, spin 1/2), 0.78 eV for Se on Ru (4+), 0.39 eV for Se on Ru (3+, spin 1/2), 0.18 eV for the Ru vacancy (4−), 0.18 eV for the Ru vacancy (3−, spin 1/2), 0.18 eV for the P vacancy (3−), 0.09 eV for the P vacancy (2−, spin 1/2), 0.09 eV for the Se vacancy (−, spin 1/2), 0.18 eV for the PSe vacancy (3−, spin 2), 0.09 eV for the PSe vacancy (2−, spin 3/2), 0.54 eV for interstitial Ru (4−), 0.36 eV for interstitial Ru (3−, spin 1/2), 0.18 eV for interstitial Se (2−), 0.18 eV for Ru on P (3−), 0.09 eV for Ru on P (2−, spin 1/2), 0.18 eV for Ru on Se (4−), 0.09 eV for Ru on Se (3−, spin 1/2), 0.18 eV for P on Ru (−), 0.18 eV for Se on Ru (2−), 0.36 eV for Se on Ru (4−) and 0.18 eV for Se on Ru (−, spin 1/2).", "The remaining notes are on the crystal's structure and ground state.", "The crystal lies 157 meV per atom above another structure of this formula, one from our own calculations in space group P2_1/c too but with its atoms arranged differently.", "In r²SCAN, a gap as narrow as this crystal's is often half the real one, or less."]}, "run_times": {"this_property": ["Our DFT code, r²SCAN single point (12 atoms, 48 k-points): 6 s on 4 vCPUs (Intel Xeon 6975P-C).", "Our DFT code, HSE06 single point with band energies (12 atoms, 80 k-points, bands at 3 k-points): 2.1 min on 16 vCPUs (AMD EPYC).", "Our DFT code, HSE06 single point (12 atoms, 80 k-points): 64 s on 16 vCPUs (AMD EPYC).", "Our DFT code, r²SCAN single point with band energies (12 atoms, 96 k-points, bands at 4 k-points): 13 s on 4 vCPUs (AMD EPYC).", "Our DFT code, r²SCAN DFPT Γ-point phonons, permittivity and Born charges with their ground state (12 atoms, 120 k-points, further k-points of its own for the field's response): 1.9 min on 16 vCPUs (AMD EPYC).", "pydefect, finite-size charge corrections, 278 runs: 1 to 4 s each on 4 vCPUs, summing to 12 min.", "Its runs, timed or not, include those on the perfect crystal, and any on an element, but not those behind its hull of competing phases."]}}